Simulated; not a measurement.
{"formula": "Cs2LiCmAt6", "space_group": "Fm-3m", "property": "electric field gradients and quadrupole couplings", "method": {"name": "r²SCAN+rVV10", "program": "dft", "known_error": "In our tests on 74 crystals, none a known magnet or with a U, 83 quadrupole couplings lay typically 10% from the measured ones, but small ones can be far off, and in four salts with nearly degenerate d orbitals Fe's Mössbauer splittings were mostly 1.6 to 3 times too large."}, "notes": ["The gradients are for atoms at rest. Vzz is the tensor's principal value of largest size.", "Spin–orbit coupling is left out, which can move the gradients at and beside Cm and At. In our tests it moved some heavy elements' by next to nothing, and Bi's in Bi₂Se₃ by over half.", "We haven't compared a gradient at At with measurement, so the known error doesn't cover it.", "The gradients are those of the magnetic state, whose order, uneven filling of the orbitals or slight distortion can give a site a gradient or an asymmetry that the structure's symmetry forbids. Where it makes a site's atoms differ, the largest is given.", "The remaining notes are on the crystal's structure and ground state.", "Nearly all the compounds of At and Cm from which the hull is built are copies of like elements' compounds, so a missing competing phase is likelier than usual.", "Spin–orbit coupling, left out unless a result names it, is strong in At. In our r²SCAN tests it raised four astatides' formation energies by 0.2 eV per At atom, lowered KAtF₄'s by as much, and narrowed the astatides' gaps by up to 0.9 eV.", "The gap in r²SCAN+rVV10 is typically 20 to 30% too narrow, by our tests.", "With spin–orbit coupling a gap in r²SCAN+rVV10 is usually too narrow, so it needn't be nearer the real one than the gap without.", "r²SCAN+rVV10 can choose the wrong magnetic order, or give one to a crystal that really has none."], "caution": "The crystal's structure or ground state is in some doubt; see the notes after the results.", "structure": {"cell": {"a": 12.274}, "sites": [["Cs", "8c", 0.25, 0.25, 0.25], ["Li", "4a", 0, 0, 0], ["Cm", "4b", 0.5, 0.5, 0.5], ["At", "24e", 0.2448, 0, 0]], "relaxed_in": "r²SCAN+rVV10", "starting_structure": "a guess, made by putting other elements into another crystal's structure, with its cell estimated from like compounds, by learned potentials and a fit to DFT's volumes"}, "values": {"sites": {"Cs": {"Vzz_1e21_V_per_m2": 0.0}, "Li": {"Vzz_1e21_V_per_m2": 0.0}, "Cm": {"Vzz_1e21_V_per_m2": null}, "At": {"Vzz_1e21_V_per_m2": 31.6, "asymmetry": 0.0, "Vzz_axis": "along ⟨100⟩ (along its bonds to Cm and Li)"}}}, "ground_state": {"method": "r²SCAN+rVV10", "program": "dft", "energy_above_hull_meV_per_atom": 13, "magnetic_order": "antiferromagnetic", "kind_of_order_is_decided_in_this_method": false}, "notes_on_the_results": {"notes": ["In 10²¹ V/m², Vzz comes out as −0.01 (asymmetry 0.00) at Cm. That isn't given as a value, since the f shell may be partly filled, and this calculation can't be relied on for which of its orbitals are filled.", "Among the atoms of At, Vzz lies along 3 different directions.", "By Löwdin's projections, At's p orbital along the axis of Vzz holds 1.72 electrons, and the two across it 1.82 each on average. These counts move charge from anions to cations, so they compare only between sites with like neighbours, and to about 0.03 electron. In our tests an imbalance of under 0.2 electron followed the gradient poorly.", "The remaining notes are on the crystal's structure and ground state.", "The magnetic order is undecided, since the lowest states are too close to rank with confidence. The spins lie 8.7 Å or more apart and hardly couple, so they would be paramagnetic at all but the lowest temperatures.", "The ground state's band edges weren't searched for again with spin–orbit coupling, so its gap with that may be too wide."]}, "run_times": {"this_property": ["r²SCAN+rVV10 single point with electric field gradients (20 atoms, 54 k-points, spin-polarised): 1.8 min on 16 vCPUs (Intel Xeon).", "r²SCAN+rVV10 single point (20 atoms, 54 k-points, spin-polarised): 1.7 min on 16 vCPUs (Intel Xeon).", "Together these used 57 vCPU-minutes."]}}